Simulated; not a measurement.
{"formula": "Ag4BiF8", "space_group": "R-3m", "property": "magnetic moments under pressure", "method": {"name": "r²SCAN, from cells of slightly less and more volume with the shape and atoms relaxed, at 0 K", "program": "dft", "known_error": "In our tests of r²SCAN on three strongly magnetic metals, the net moment's fall with pressure was within 12% of the measured one in two of them, but three times too small in YFe₂, and in 29 crystals whose d ln m/d ln V was 1 or more, another meta-GGA found no magnetic order in half, and typically differed by a factor of two in the rest."}, "notes": ["The values leave out spin–orbit coupling.", "The remaining notes are on the crystal's structure and ground state.", "Without a U, r²SCAN can turn an insulating oxide or halide with moments into a metal.", "r²SCAN can give a metal moments that are too large, or that the real one lacks, and can choose the wrong order."], "caution": "Some of these results are doubtful; see the notes after them.", "values": {"log_moment_slope_with_log_volume": 0.03, "hydrostatic_bulk_modulus_GPa": 25.4}, "structure": {"cell": {"a": 6.82, "c": 17.739}, "sites": [["Ag", "3a", 0, 0, 0], ["Ag", "9e", 0.5, 0, 0], ["Bi", "3b", 0, 0, 0.5], ["F", "6c", 0, 0, 0.2802], ["F", "18h", 0.152, 0.848, 0.5803]], "relaxed_in": "r²SCAN", "starting_structure": "a calculated one from the Alexandria database"}, "ground_state": {"method": "r²SCAN", "program": "dft", "energy_above_hull_meV_per_atom": 138, "magnetic_order": "ferromagnetic", "kind_of_order_is_decided_in_this_method": false}, "notes_on_the_results": {"notes": ["With 2% less and more volume (steps of 0.02 in ln V), and the shape and atoms relaxed, in the same magnetic order, the pressure changes by +0.52 and −0.49 GPa, which is a bulk modulus of 25.4 GPa. Each 1% of volume changes a by 0.43% and c by 0.14%.", "The integral of the spin density's size, which is 0.08 μB per atom, changes by −0.05% when squeezed and by +0.05% when stretched, so d ln m/d ln V is 0.03. The net moment doesn't change.", "In this method a strain lowers the structure's energy, so it is mechanically unstable, and these results are for it with its symmetry kept.", "The remaining notes are on the crystal's structure and ground state.", "The magnetic order is undecided, since the lowest states are too close to rank with confidence.", "The ground state's Fermi level lies about 0.1 eV below a gap of about 1.9 eV, with 1 hole between them for every 13 atoms."]}, "run_times": {"this_property": ["r²SCAN relaxation in a fixed cell, 7 runs (13 atoms, 432 k-points, spin-polarised): from 16 s (1 step) to 30 s (4 steps) on 16 vCPUs (AMD EPYC), summing to 2.4 min."]}}